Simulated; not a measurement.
{"material": "amorphous SiO₂/largely crystalline HfO₂ with an oxide layer of Mg, at 10.9×10¹⁴ cations/cm²", "family": "thinner and thicker dipole layers between amorphous silica and largely crystalline hafnia", "design": {"dopant": "Mg", "codopant": null, "share": 50, "cations": 12}, "added_cations_1e14_per_cm2": {"Mg": 10.88}, "method": "Learned potentials made this structure. NEP89 quenched the two films, and PET-MAD relaxed them, and then, with every mass set to 25 u, melted the middle of the stack at 5000 K, held it at 3200 K for 4.5 ps, cooled it to 1400 K in 9 ps and then to 100 K, and relaxed it. r²SCAN at 500 eV (PAW, Γ point, dipole correction) then relaxed it for up to 12 steps, towards 0.12 eV/Å. Atoms tagged 0 stayed where the potentials put them, and those tagged 2 moved as one body. The undoped stacks' and crystalline oxides' values were calculated beforehand in the DFT code, with the same PAW files. A threshold shift is the vacuum step of a blank, which is the same stack with a layer of HfO₂, less this stack's. The blank's layer has as many cations as this one. What HSE06 adds to the blank is taken from a blank with eight. No cell was tested for whether bonds still join the silica to the hafnia.", "check_against_measurements": "At this dose the method failed its check. With La, Al and Y, mean shifts from the blank were 0.37 V off, where predicting no shift gives 0.29, though the three came out in the measured order. From the stack with no layer, which wasn't the check's zero, they were 0.20 V off. The measured values were interpolated or scaled from other doses, and the other elements and quantities are unchecked at this one. Measured with Mg alone, in other stacks: −0.2 V (Ritzenthaler et al., ICICDT 2015) and −0.5 V (Sato et al., VLSI Symposium 2008), both at unknown doses.", "limits": "There is no silicon channel, gate metal or fixed charge, and the layer was put at the interface by hand. The potentials have no explicit long-range electrostatics. PET-MAD's energies favour large dipoles more than r²SCAN's do, so it probably exaggerates differences between layers. The slab's free faces can set its gap. The melt's height is fixed by an assumed volume for each oxide, which the added thickness mostly repeats.", "note": "This is one small glass. Its step scatters from glass to glass by 0.6 to 1.2 V, depending on the layer, so only the mean of many is a prediction. A state's shares are as the DFT code divides it among the atoms, and another division would give other shares.", "zero_of_the_shifts": "The blank only adds HfO₂ to HfO₂, which should shift nothing, yet its vacuum step lies 0.41 ± 0.05 V from that of the stack with no layer, for an unknown cause. So the zero of these shifts is unsure by about that much, and those from the blank were mostly more negative than the measured ones.", "threshold_shift_of_all_cells_V": {"mean": -0.498, "standard_error": 0.091, "cells": 128, "mean_from_the_stack_with_no_layer": -0.088}, "r2SCAN": {"vacuum_step_hafnia_less_silica_eV": -2.149, "slab_gap_eV": 3.808, "highest_filled_state_shares": {"Si": 0.04, "O": 0.95, "Hf": 0.0, "Mg": 0.01}, "lowest_empty_state_shares": {"Si": 0.0, "O": 0.39, "Hf": 0.61, "Mg": 0.0}, "threshold_shift_V": 0.8, "largest_force_left_eV_per_angstrom": 0.048, "dopants": {"Mg": {"effective_coordination_number": 4.26, "oxygen_bond_angstrom": 2.033, "share_of_its_oxygens_on_Si": 0.4, "share_of_its_oxygens_on_Hf": 0.66}}, "Si_O_Si_bridges": 42, "oxygens_on_one_Si": 13, "O_O_bonds": 0}, "structure_from_the_learned_potentials": {"cell_angstrom": [10.5, 10.5, 29.0], "elements": "Si O Si Si Si O O O O Si O O Si O O O O O Si O O Si O O Si Si O Si O Si O O O O Si O O Si O Si O O O Si Si O Si Si Si O Si O O O Si O O O O O O O O Si O O O O O Si O O O Hf Hf Hf Hf Hf Hf O Hf O Hf O O O O O Hf Hf O O O O Hf O O O Hf O O O O O Hf O O O O Hf Hf Hf Hf O O O O O O O O Hf O Hf O O O Hf O O O O Hf O O O O Hf O Hf O O Hf O O Mg O O O O Mg Mg Mg Mg Mg O O Mg O Mg Mg O Mg O Mg Mg O O", "tags": "111101100011101111100011001001100010010001111001001111000110010000110111121221211111212122211222211112121211212212112211112112211122112222221222111111111111111111111111", "positions_angstrom": [[9.337, 8.534, 11.457], [9.672, 10.111, 11.657], [4.262, 7.961, 10.009], [1.34, 7.284, 9.877], [8.864, 7.868, 6.432], [10.488, 7.82, 10.62], [1.053, 5.684, 9.758], [5.533, 2.681, 6.769], [7.373, 4.471, 6.129], [2.384, 2.802, 8.985], [5.072, 1.416, 13.212], [9.341, 4.219, 10.294], [5.818, 4.382, 11.621], [10.433, 10.126, 8.66], [3.57, 9.375, 9.508], [8.755, 1.265, 9.85], [7.917, 8.422, 10.559], [3.186, 1.606, 9.733], [7.323, 7.577, 9.257], [9.747, 3.645, 5.481], [7.304, 3.575, 8.574], [9.928, 2.061, 5.861], [5.067, 8.921, 19.715], [2.039, 1.14, 13.004], [4.35, 5.27, 8.889], [6.373, 3.944, 7.28], [2.559, 7.583, 10.877], [0.784, 9.171, 7.648], [3.167, 4.187, 8.77], [5.276, 5.961, 14.131], [0.464, 4.451, 12.141], [6.188, 0.344, 5.751], [8.029, 0.079, 7.596], [1.421, 7.861, 8.334], [0.437, 4.436, 10.513], [2.064, 2.247, 7.522], [4.922, 0.519, 8.103], [5.832, 1.342, 11.818], [10.311, 8.581, 6.511], [8.949, 4.845, 6.262], [3.718, 6.763, 8.969], [3.9, 6.844, 14.236], [8.832, 7.908, 12.828], [8.404, 4.676, 9.068], [4.186, 0.346, 9.513], [1.906, 10.106, 6.965], [2.13, 1.106, 6.388], [8.805, 0.951, 11.438], [5.07, 1.144, 6.603], [5.334, 5.141, 7.621], [5.11, 0.805, 14.701], [5.216, 0.336, 10.745], [5.774, 2.818, 11.214], [7.639, 6.004, 9.543], [7.746, 10.481, 5.99], [3.649, 1.097, 5.805], [9.071, 6.394, 5.757], [5.165, 5.074, 10.3], [7.324, 0.729, 12.048], [9.815, 1.931, 7.49], [0.899, 1.515, 5.39], [5.011, 4.834, 12.946], [9.45, 4.824, 7.819], [9.256, 0.728, 8.429], [8.181, 7.773, 7.917], [7.981, 8.925, 5.551], [4.885, 7.988, 11.542], [9.44, 2.192, 12.246], [8.751, 1.072, 5.273], [2.1, 10.476, 14.06], [5.802, 8.001, 9.19], [1.149, 3.077, 9.998], [10.239, 8.622, 18.482], [7.002, 9.084, 23.298], [3.579, 10.253, 19.678], [8.752, 6.5, 22.199], [5.25, 1.249, 22.196], [1.479, 7.458, 18.268], [5.25, 6.498, 22.2], [8.874, 3.552, 16.823], [7.168, 4.869, 19.516], [8.897, 3.575, 19.567], [10.317, 4.628, 15.885], [2.221, 8.17, 16.548], [1.749, 10.379, 23.667], [7.209, 6.011, 17.9], [0.005, 5.092, 21.72], [0.105, 1.281, 18.101], [0.001, 9.087, 23.298], [1.75, 6.499, 22.203], [10.498, 10.341, 21.714], [0.062, 6.459, 15.11], [1.81, 1.04, 20.06], [3.499, 10.336, 21.712], [0.001, 3.835, 23.3], [7.002, 2.362, 21.908], [1.748, 2.685, 23.724], [5.301, 5.856, 19.937], [9.035, 4.108, 12.941], [5.197, 1.042, 20.112], [7.389, 8.709, 18.481], [8.752, 7.936, 23.726], [3.375, 0.704, 17.876], [5.25, 10.377, 23.669], [6.746, 10.128, 19.674], [0.002, 7.617, 21.908], [8.458, 4.951, 14.673], [0.026, 5.903, 17.86], [8.749, 10.378, 23.673], [3.395, 5.027, 19.508], [8.752, 1.249, 22.198], [3.501, 9.085, 23.297], [0.135, 10.306, 19.487], [1.751, 7.939, 23.727], [6.683, 3.342, 18.235], [6.244, 10.134, 14.746], [7.003, 10.335, 21.713], [3.5, 7.611, 21.911], [6.67, 0.712, 18.001], [8.7, 0.663, 19.88], [10.366, 3.186, 14.407], [8.369, 2.016, 18.055], [0.0, 2.369, 21.906], [2.002, 2.336, 18.227], [1.671, 6.282, 20.058], [7.002, 7.612, 21.909], [8.748, 5.127, 23.67], [7.183, 9.668, 16.452], [1.198, 3.253, 16.672], [3.624, 0.016, 14.821], [5.251, 2.685, 23.723], [3.497, 5.084, 21.717], [10.389, 4.904, 19.648], [1.56, 3.776, 19.565], [6.998, 5.086, 21.715], [3.5, 2.362, 21.909], [5.249, 5.126, 23.672], [3.5, 3.834, 23.3], [8.752, 2.686, 23.726], [1.748, 1.251, 22.195], [3.322, 6.343, 18.034], [5.251, 7.936, 23.723], [7.001, 3.833, 23.298], [1.751, 5.128, 23.679], [8.606, 0.736, 16.448], [5.156, 2.084, 17.793], [3.788, 3.377, 18.466], [5.428, 5.386, 15.648], [5.251, 1.853, 15.873], [1.936, 8.938, 13.55], [3.247, 7.807, 12.691], [0.862, 8.271, 15.083], [8.473, 6.983, 14.518], [0.887, 2.544, 12.82], [5.719, 7.478, 18.454], [8.383, 8.181, 16.06], [1.988, 9.043, 19.428], [3.992, 6.918, 16.212], [8.766, 6.201, 20.072], [7.055, 4.588, 16.407], [10.39, 1.509, 15.87], [5.142, 8.532, 16.848], [6.681, 8.13, 12.326], [6.549, 6.901, 13.781], [8.748, 7.374, 17.934], [3.531, 9.67, 16.564], [1.009, 0.022, 15.282], [7.381, 4.617, 12.003]]}, "structure_after_r2SCAN": {"cell_angstrom": [10.5, 10.5, 29.0], "elements": "Si O Si Si Si O O O O Si O O Si O O O O O Si O O Si O O Si Si O Si O Si O O O O Si O O Si O Si O O O Si Si O Si Si Si O Si O O O Si O O O O O O O O Si O O O O O Si O O O Hf Hf Hf Hf Hf Hf O Hf O Hf O O O O O Hf Hf O O O O Hf O O O Hf O O O O O Hf O O O O Hf Hf Hf Hf O O O O O O O O Hf O Hf O O O Hf O O O O Hf O O O O Hf O Hf O O Hf O O Mg O O O O Mg Mg Mg Mg Mg O O Mg O Mg Mg O Mg O Mg Mg O O", "tags": "111101100011101111100011001001100010010001111001001111000110010000110111121221211111212122211222211112121211212212112211112112211122112222221222111111111111111111111111", "positions_angstrom": [[9.277, 8.482, 11.456], [9.578, 10.058, 11.702], [4.239, 7.966, 9.986], [1.298, 7.284, 9.868], [8.864, 7.868, 6.432], [10.428, 7.803, 10.592], [1.038, 5.68, 9.767], [5.533, 2.681, 6.769], [7.373, 4.471, 6.129], [2.384, 2.802, 8.985], [4.987, 1.325, 13.206], [9.326, 4.239, 10.312], [5.751, 4.297, 11.595], [10.433, 10.126, 8.66], [3.538, 9.373, 9.49], [8.729, 1.239, 9.85], [7.866, 8.403, 10.559], [3.178, 1.596, 9.736], [7.297, 7.574, 9.236], [9.747, 3.645, 5.481], [7.304, 3.575, 8.574], [9.928, 2.061, 5.861], [4.86, 8.658, 19.658], [1.942, 1.01, 12.972], [4.35, 5.27, 8.889], [6.373, 3.944, 7.28], [2.512, 7.596, 10.859], [0.784, 9.171, 7.648], [3.167, 4.187, 8.77], [5.17, 5.849, 14.092], [0.46, 4.425, 12.149], [6.188, 0.344, 5.751], [8.029, 0.079, 7.596], [1.421, 7.861, 8.334], [0.432, 4.427, 10.518], [2.064, 2.247, 7.522], [4.922, 0.519, 8.103], [5.76, 1.302, 11.813], [10.311, 8.581, 6.511], [8.949, 4.845, 6.262], [3.718, 6.763, 8.969], [3.797, 6.73, 14.192], [8.774, 7.787, 12.804], [8.4, 4.68, 9.065], [4.174, 0.334, 9.504], [1.906, 10.106, 6.965], [2.13, 1.106, 6.388], [8.77, 0.925, 11.434], [5.07, 1.144, 6.603], [5.334, 5.141, 7.621], [4.972, 0.706, 14.692], [5.21, 0.265, 10.735], [5.586, 2.753, 11.174], [7.626, 6.006, 9.545], [7.746, 10.481, 5.99], [3.649, 1.097, 5.805], [9.071, 6.394, 5.757], [5.169, 5.07, 10.295], [7.29, 0.822, 12.069], [9.815, 1.931, 7.49], [0.899, 1.515, 5.39], [4.915, 4.725, 12.911], [9.45, 4.824, 7.819], [9.256, 0.728, 8.429], [8.181, 7.773, 7.917], [7.981, 8.925, 5.551], [4.843, 7.944, 11.527], [9.474, 2.151, 12.197], [8.751, 1.072, 5.273], [1.971, 10.355, 14.037], [5.782, 8.011, 9.17], [1.134, 3.072, 9.984], [10.05, 8.386, 18.437], [6.786, 8.771, 23.279], [3.376, 9.982, 19.651], [8.536, 6.187, 22.18], [5.033, 0.935, 22.178], [1.291, 7.224, 18.231], [5.034, 6.184, 22.181], [8.687, 3.293, 16.76], [6.972, 4.614, 19.484], [8.717, 3.324, 19.51], [10.146, 4.455, 15.89], [2.063, 7.975, 16.539], [1.532, 10.066, 23.649], [7.034, 5.75, 17.877], [-0.211, 4.778, 21.701], [-0.092, 1.036, 18.097], [-0.215, 8.773, 23.28], [1.534, 6.185, 22.185], [10.281, 10.027, 21.696], [-0.06, 6.292, 15.115], [1.607, 0.765, 20.046], [3.282, 10.022, 21.694], [-0.215, 3.521, 23.282], [6.786, 2.048, 21.89], [1.532, 2.372, 23.705], [5.097, 5.591, 19.918], [9.015, 4.023, 12.898], [4.988, 0.763, 20.097], [7.214, 8.45, 18.474], [8.536, 7.622, 23.707], [3.196, 0.46, 17.857], [5.034, 10.063, 23.65], [6.55, 9.87, 19.643], [-0.214, 7.304, 21.89], [8.343, 4.79, 14.65], [-0.187, 5.676, 17.84], [8.532, 10.064, 23.654], [3.186, 4.778, 19.481], [8.536, 0.936, 22.179], [3.285, 8.771, 23.278], [-0.069, 10.052, 19.461], [1.534, 7.625, 23.708], [6.489, 3.086, 18.231], [6.08, 10.007, 14.756], [6.786, 10.021, 21.694], [3.284, 7.297, 21.892], [6.468, 0.452, 17.971], [8.492, 0.394, 19.871], [10.294, 3.078, 14.382], [8.176, 1.777, 18.017], [-0.216, 2.055, 21.887], [1.796, 2.09, 18.223], [1.46, 6.027, 20.026], [6.785, 7.298, 21.891], [8.531, 4.813, 23.651], [7.007, 9.446, 16.43], [1.002, 3.056, 16.707], [3.486, -0.077, 14.819], [5.034, 2.371, 23.704], [3.281, 4.77, 21.698], [10.192, 4.655, 19.624], [1.355, 3.518, 19.56], [6.782, 4.772, 21.696], [3.284, 2.048, 21.89], [5.032, 4.813, 23.654], [3.283, 3.52, 23.281], [8.536, 2.372, 23.707], [1.532, 0.937, 22.176], [3.116, 6.073, 17.986], [5.035, 7.622, 23.705], [6.785, 3.519, 23.279], [1.534, 4.814, 23.661], [8.432, 0.514, 16.421], [4.958, 1.844, 17.788], [3.593, 3.124, 18.479], [5.293, 5.245, 15.598], [5.122, 1.767, 15.856], [1.843, 8.81, 13.544], [3.198, 7.754, 12.659], [0.747, 8.103, 15.035], [8.358, 6.821, 14.481], [0.901, 2.504, 12.818], [5.551, 7.227, 18.41], [8.209, 7.969, 16.039], [1.786, 8.775, 19.416], [3.813, 6.706, 16.172], [8.562, 5.927, 20.066], [6.865, 4.337, 16.353], [10.196, 1.346, 15.82], [4.991, 8.313, 16.807], [6.635, 7.997, 12.281], [6.457, 6.764, 13.733], [8.568, 7.136, 17.884], [3.39, 9.462, 16.516], [0.857, -0.111, 15.238], [7.319, 4.446, 11.983]]}, "run_times": ["melt and quench of 2 cells with the learned potential PET-MAD, 64 runs (168 atoms): 2,048 to 5,435 s each on 4 vCPUs (AMD EPYC, Intel Xeon).", "r²SCAN relaxation, 128 runs (168 atoms): 111 to 1,016 s each on 16 vCPUs (AMD EPYC, Intel Xeon).", "HSE06 single point, 4 runs (168 atoms): 385 to 671 s each on 16 vCPUs (AMD EPYC, Intel Xeon)."]}